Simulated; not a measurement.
{"formula": "AlN", "space_group": "P6_3mc", "property": "the elastic constants, and the bulk, shear and Young's moduli, in a hybrid", "method": {"name": "small strains in a hybrid, starting from the crystal as relaxed in r²SCANh", "program": "dft", "run_in": "r²SCANh", "as_run": ["The DFT code strained the relaxed crystal in r²SCANh. Its stresses are corrected for a coarse k-mesh by runs of r²SCAN."], "in_general": "The crystal is strained slightly along each independent direction, in the hybrid that relaxed it and its own magnetic order. Each cell's atoms are relaxed on a coarse k-mesh, and r²SCAN's change of stress on a fine one corrects for that, except in a magnetic or correlated insulator, or where a strain nearly closes r²SCAN's gap. The moduli are Hill's means at 0 K. The DFT code relaxes the crystal and each strained cell's atoms, and gives the stresses. Our own scripts combine them and fit the constants."}, "notes": ["The DFT code strained the relaxed crystal in r²SCANh. Its stresses are corrected for a coarse k-mesh by runs of r²SCAN."], "values": {"bulk_modulus_in_GPa": 215, "shear_modulus_in_GPa": 135, "Young's_modulus_in_GPa": 336}, "structure": {"cell": {"a": 3.101, "c": 4.965}, "sites": [["Al", "2b", "1/3", "2/3", 0], ["N", "2b", "1/3", "2/3", 0.3819]], "relaxed_in": "r²SCANh", "starting_structure": "a measured one from the Crystallography Open Database"}, "notes_on_the_results": {"notes": ["Elastic constants in GPa (atoms relaxed under strains of about 1%, x along a and y in the plane of a and b): C₁₁ = 417, C₁₂ = 141, C₁₃ = 109, C₃₃ = 390, C₄₄ = 126.", "A polycrystal, by Hill's mean: bulk modulus 215 GPa, shear modulus 135 GPa, Young's modulus 336 GPa, Poisson's ratio 0.24.", "Held at the hybrid's lattice and not its own, and with its atoms relaxed, r²SCAN gives a bulk modulus of 216 GPa and a shear modulus of 133 GPa."]}, "run_times": {"this_calculation": ["r²SCAN relaxation in a fixed cell for the elastic constants, 5 runs (4 atoms, 600 k-points): from 5 s (3 steps) to 13 s (4 steps) on 4 vCPUs (AMD EPYC), summing to 41 s.", "r²SCANh relaxation in a fixed cell for the elastic constants, 4 runs (4 atoms, 100 k-points): from 3 s (1 step) to 17 s (3 steps) on 16 vCPUs (AMD EPYC), summing to 38 s.", "r²SCAN single point for the elastic constants, 8 runs (4 atoms): from 1 s (100 k-points) to 2 s (600 k-points) on 4 vCPUs (AMD EPYC), summing to 10 s.", "Together these used 14 vCPU-minutes."]}}